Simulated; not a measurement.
{"property": "the formation energy and dipole of a step, from a vicinal face", "crystal": "bcc Mo", "terrace": "(211)", "step": "the step along [01-1] (that of faces tilted towards (111))", "vicinal_face": "(855)", "PBEsol_sizes_ang": {"terraces' width": 11.74, "step's period": 4.42, "step's height": 1.28}, "series": ["The step along [01-1] (that of faces tilted towards (111)) on Mo(211), by the terraces' width", "The step along [01-1] (that of faces tilted towards (111)) between (211) terraces, on the (855) faces of bcc crystals, by the crystal"], "method": "Plane-wave PAW DFT in VASP 6.6.1, in r²SCAN+rVV10, PBEsol, RPBE and LDA, with the dataset Mo_pv (made for PBE), a cutoff of 400 eV and 0.3 eV of first-order Methfessel–Paxton smearing, from which the energies are extrapolated to none. In rVV10, b is 11.95. PBEsol relaxed the atoms, keeping their symmetry, until no force passed 0.004 eV/Å, with rough real-space projectors and 16 k-points in the whole zone. Each method's energy is a single point on that structure, stretched to the method's own bulk lattice, on 75 k-points in PBEsol and as dense a mesh in the others. Each slab's energy includes a small correction for the truncation of its Ewald sum. The runs have no spin. There is no spin–orbit, zero-point or thermal term. No reconstruction was tried, though some real faces and edges have one.", "definitions": "A vicinal face is a regular staircase of terraces and steps, each one layer high. The step's energy is the face's energy less that of its terraces, for each period or length of step, so it includes the steps' interaction at this spacing. The terraces' part is read from a straight line through the energies of relaxed flat slabs of 6 to 20 layers, whose single points have 910 k-points, at as many Mo atoms for the area projected on the terrace. That fit, and the mean that gives the terrace's work function, weight the thicker slabs more. No rotation maps this terrace onto itself, so of two steps that descend opposite ways along its mirror line, only the sum of the energies is free of convention. Each one's own depends on our counting the terraces' area by perpendicular projection. The dipole is the fall in the work function from the flat terrace's, times the face's area for each period of step and the vacuum's permittivity, and is positive with its positive end outward. Each slab was cut from the bulk crystal with a centre of inversion, so that its two faces are alike, and no atom is held. Lengths are in Å, and atoms are listed from the outermost in. Neighbours are those within 3.25 Å as cut. An atom's move and the mean change in its distances to them are from the slab as cut. Its d centre is the mean energy of its filled d states, relative to the Fermi level.", "known_errors": "This method missed our check against 13 measured step energies, some of which are free energies at high temperature. r²SCAN+rVV10's median error was 17% (PBEsol 11%, LDA 14%, RPBE 41%), within our mark of 20%, but only 61% of clearly different pairs came in the right order, where we asked for 80%. Its eight values on Cu, Ag, Pt and Pb were all within 20%, and two on TiN(100) within 31%. On Nb(110) it was five times the measured value, whose surface probably held oxygen. Its dipoles were 28% under the measured one on Cu(111), and 76% under on Pt(111). In PBEsol tests, steps' energies on Cu(111), Cu(100), Ru(0001), Mo(110) and Ir(111) stayed within ±1.5% in slabs 16 to 24 Å thick. Al's were up to 17% higher at 18 Å than at 24 Å with a denser k-mesh and wider smearing, and their dipoles were up to 3.5 times as large, or of the other sign. From 24 to 36 Å, four of Al's then stayed within ±3%, though their dipoles still moved by 10 to 28%. One on Ir(110) varied by ±9% from 18 to 30 Å, one on Pb(100) by ±10% from 18 to 24 Å, and one on Pb(111) by ±13% from 18 to 36 Å. On wide terraces of Cu and Ag, a k-mesh 1.7 times as dense each way moved them by 1 to 3%. Relaxing in each method moved those on Cu, Ru, Mo and TiN(100) by at most 0.5%. None of 13 steps found a lower structure when shaken in a cell twice as long.", "step_energy_meV_per_period": {"r²SCAN+rVV10": 365, "PBEsol": 347, "RPBE": 313, "LDA": 354}, "step_energy_meV_per_ang": {"r²SCAN+rVV10": 81.9, "PBEsol": 78.5, "RPBE": 69.7, "LDA": 80.4}, "agreement": "The methods agree on its sign, and their range is 15% of their mean.", "changes_in_PBEsol's_energy_per_period_in_numerical_checks": {"a slab about 13 Å thick in place of 18": "+30 meV (9%)", "a k-mesh about 1.25 times as coarse each way": "-1 meV (0%)", "the two flat slabs of the nearest thicknesses in place of the line through all": "-19 meV (5%)"}, "trial_with_spin": "In r²SCAN+rVV10, on the relaxation's k-mesh and begun with 1 μB on each transition-metal atom, the thinner slab kept no moment over 0.05 μB.", "vicinal_face's_surface_energy_J_per_m2": {"r²SCAN+rVV10": 3.581, "PBEsol": 3.37, "RPBE": 2.824, "LDA": 3.471}, "vicinal_face's_work_function_eV": {"r²SCAN+rVV10": 4.11, "PBEsol": 4.1, "RPBE": 3.84, "LDA": 4.31}, "step_dipole_debye_per_period": {"r²SCAN+rVV10": 0.113, "PBEsol": 0.107, "RPBE": 0.102, "LDA": 0.103}, "change_in_PBEsol's_dipole_on_the_thinner_slab": "-0.043 debye (40%)", "in_PBEsol": {"missing_neighbours_per_period_beyond_the_terraces'": 1.33, "estimate_from_the_terrace's_energy_and_square_roots_of_neighbour_counts_meV_per_period": 461, "fall_in_the_step's_energy_by_relaxation_meV_per_period": 89, "slab": {"face": "(855)", "atoms": {"Mo": 61}, "thickness_in_the_terrace's_layers": 14.1, "cell_ang": [[4.424, 0.0, 0.0], [2.212, 11.808, 0.0], [0.0, 0.0, 29.6]], "upper_face's_atoms_that_lack_neighbours": ["Mo at 4.42 9.87 23.32; 7 neighbours; moved by +0.00 -0.07 -0.27; bonds -4.6%; d centre -2.11 eV", "Mo at 4.42 7.24 23.10; 8 neighbours; moved by +0.00 -0.01 -0.20; bonds -3.3%; d centre -2.28 eV", "Mo at 4.42 4.56 22.82; 8 neighbours; moved by +0.00 +0.00 -0.18; bonds -2.9%; d centre -2.21 eV", "Mo at 4.42 1.85 22.56; 8 neighbours; moved by +0.00 -0.01 -0.15; bonds -3.0%; d centre -2.17 eV", "Mo at 2.21 10.94 22.35; 10 neighbours; moved by +0.00 -0.04 -0.07; bonds -1.6%; d centre -2.52 eV", "Mo at 2.21 8.25 22.13; 12 neighbours; moved by +0.00 -0.04 +0.01; bonds -1.3%; d centre -2.66 eV", "Mo at 2.21 5.57 21.85; 12 neighbours; moved by +0.00 -0.03 +0.02; bonds -1.0%; d centre -2.61 eV", "Mo at 2.21 2.88 21.56; 12 neighbours; moved by +0.00 -0.02 +0.02; bonds -1.1%; d centre -2.63 eV", "Mo at 2.21 0.25 21.34; 13 neighbours; moved by +0.00 +0.04 +0.09; bonds -0.8%; d centre -2.66 eV"]}}, "terrace's_surface_energy_J_per_m2": {"r²SCAN+rVV10": 3.491, "PBEsol": 3.283, "RPBE": 2.747, "LDA": 3.381}, "terrace's_work_function_eV": {"r²SCAN+rVV10": 4.19, "PBEsol": 4.18, "RPBE": 3.92, "LDA": 4.39}, "bulk_lattices_ang": {"r²SCAN+rVV10": {"a": 3.149}, "PBEsol": {"a": 3.128}, "RPBE": {"a": 3.174}, "LDA": {"a": 3.113}}, "doubts": ["Some of these results are doubtful; see the notes after them."], "notes_on_the_results": {"doubts": ["The thinner slab moves PBEsol's dipole of 0.107 debye by 0.043, so the dipoles are only rough."]}, "run_times": ["r²SCAN+rVV10 fit of a bulk lattice, in VASP (1 atoms): 108 s on 16 vCPUs (AMD EPYC).", "PBEsol fit of a bulk lattice, in VASP (1 atoms): 34 s on 16 vCPUs (AMD EPYC).", "RPBE fit of a bulk lattice, in VASP (1 atoms): 27 s on 16 vCPUs (Intel Xeon).", "LDA fit of a bulk lattice, in VASP (1 atoms): 26 s on 16 vCPUs (Intel Xeon).", "PBEsol relaxation of a slab, in VASP, 2 runs (44 to 61 atoms): 663 to 2,675 s each on 32 vCPUs (AMD EPYC).", "r²SCAN+rVV10 single point of a slab, in VASP, 2 runs (44 to 61 atoms): 822 to 6,302 s each on 32 vCPUs (AMD EPYC).", "PBEsol relaxation of a slab, in VASP, 15 runs (6 to 20 atoms): 292 to 5,462 s each on 16 vCPUs (AMD EPYC, Intel Xeon).", "r²SCAN+rVV10 single point of a slab, in VASP, 15 runs (6 to 20 atoms): 700 to 6,709 s each on 16 vCPUs (AMD EPYC).", "PBEsol single point of a slab, in VASP, 3 runs (44 to 61 atoms): 1,156 to 3,495 s each on 32 vCPUs (AMD EPYC, Intel Xeon).", "PBEsol single point of a slab, in VASP, 18 runs (6 to 20 atoms): 242 to 5,190 s each on 16 vCPUs (AMD EPYC).", "RPBE single point of a slab, in VASP (61 atoms): 2,976 s on 32 vCPUs (AMD EPYC).", "RPBE single point of a slab, in VASP, 16 runs (6 to 20 atoms): 222 to 4,113 s each on 16 vCPUs (AMD EPYC).", "LDA single point of a slab, in VASP (61 atoms): 2,609 s on 32 vCPUs (AMD EPYC).", "LDA single point of a slab, in VASP, 18 runs (6 to 20 atoms): 207 to 3,438 s each on 16 vCPUs (AMD EPYC, Intel Xeon)."]}